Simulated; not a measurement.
{"formula": "Sr2Pt2In", "space_group": "C2/c", "property": "surface energy and work function", "of": {"face": "(0 0 1)", "termination": "half a plane of In, with Sr at 0.83 Å beneath it as cut"}, "method": {"name": "r²SCAN on a slab", "program": "dft", "known_error": "In our r²SCAN tests, work functions were 0.2 eV too low on average and up to 0.7 (37 faces of 16 crystals), and five elements' mean surface energies within 21% of measurement; compounds' are untested."}, "notes": ["The surface stress is rough: in our test on one face of a metal, it went from 0.8 to 1.9 N/m with the mesh and the thickness.", "The cut leaves half of one plane on each side, and a face that ends in a whole plane can have very different values.", "The cut breaks 12.8 Sr–In (3.52 to 3.62 Å), 12.8 Sr–Pt (3.24 to 3.25 Å), 9.6 Sr–Sr (3.83 to 3.85 Å) and 6.4 Pt–In (2.76 to 2.78 Å) bonds per nm², for the two new faces together.", "The slab is bare and stoichiometric. A learned potential (PET-OMat) chose its cut and starting positions, from which r²SCAN relaxed it. A reconstruction may have been missed, and no other thickness was tried.", "The values leave out spin–orbit coupling."], "values": {"surface_energy_J_per_m2": 0.89, "work_function_eV": 2.87, "tensile_surface_stress_averaged_over_directions_N_per_m": 1.2, "outer_atoms_move_out_from_slab_middle_A": {"In": -0.11}}, "structure": {"cell": {"a": 10.353, "b": 6.016, "c": 8.31, "beta": 103.2}, "sites": [["Sr", "8f", 0.1478, 0.1429, 0.1469], ["Pt", "8f", 0.1376, 0.3615, 0.502], ["In", "4e", 0, 0.6327, 0.25]], "relaxed_in": "r²SCAN", "starting_structure": "a measured one from the Crystallography Open Database", "slab": {"atoms": 40, "thickness_A": 16.2, "surface_cell": {"a": 6.02, "b": 10.35, "gamma": 90.0}}}, "ground_state": {"method": "r²SCAN", "program": "dft", "energy_above_hull_meV_per_atom": 0, "magnetic_order": "none"}, "notes_on_the_results": {"notes": ["Another cut of this face gives 0.93 J/m², as the mean of its two sides.", "Another cut of this face gives 0.89 J/m², as the mean of its two sides."]}, "run_times": {"this_property": ["The learned potential PET-OMat, first guess at the structure, which DFT may not use (10 atoms): 8 s on 4 vCPUs (Intel Xeon).", "The learned potential PET-OMat, screening and relaxations of candidate slabs, 3 runs (at most 112 atoms): from 31 s (1 face) to 2.7 min (15 faces) on 16 vCPUs, summing to 4.0 min.", "r²SCAN relaxation in a fixed cell, 6 runs (cell with vacuum): from 44 s (30 atoms, 28 k-points, 4 steps) to 2.5 min (30 atoms, 35 k-points, 6 steps) on 16 vCPUs (AMD EPYC), summing to 9.1 min.", "r²SCAN single point, 11 runs: from 22 s (10 atoms, 900 k-points) to 2.6 min (40 atoms, 60 k-points, cell with vacuum) on 16 vCPUs, summing to 16 min.", "Together these used 7.7 vCPU-hours.", "These runs were for 6 cuts of its faces together."]}}